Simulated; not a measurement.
{"formula": "Ti6Ni5Rh", "space_group": "C2/m", "property": "orbital make-up of the electronic states", "method": {"name": "r²SCAN, with Löwdin's projections of the states", "program": "our DFT code", "known_error": "In our tests on 61 crystals, our DFT code and VASP agreed within 0.05 eV on a centre and 1 point on a share nine times in ten, but another choice of orbitals often changes a share by 10 to 60% of itself, and typically moves a centre by 0.1 eV, or by 0.3 for an early metal's d and 0.7 for a metal's p."}, "notes": ["Our DFT code projects the states on free atoms' orbitals, made orthogonal by Löwdin's method, and our own script averages over energy, so counts and shares are approximate.", "A shell's centre is the mean energy of the middle 80% of its filled states, over all its element's atoms, and its marks are the means around their 10% and 90% points. Its count includes its share of the bonds, so a formally empty shell has one too.", "Energies are from the Fermi level, and states are counted down to −12 eV, or −17 for Ti 3d. A shell may have gaps between its marks, so its centre is a mean and needn't be a level. Weight in a distant band can pull a mark far out, and the centre too.", "Densities of states are of both spins, and are converged to about 5%, except beside narrow peaks and in dips. Those at the Fermi level are averaged over about 0.1 eV, so beside a steep edge they take in its tail.", "The rest of the states lies in shells that aren't named, such as most elements' outer s, or in no orbital, as between the atoms. Most metals' empty p shells aren't projected on, so their neighbours' counts and shares take in part of that weight."], "caution": "The crystal's structure or ground state is in some doubt; see the notes after the results.", "values": {"filled_shells": {"Ti 3d": {"electrons_per_atom": 2.9, "centre_eV": -2.22, "lower_mark_eV": -4.3, "upper_mark_eV": -0.3}, "Ni 3d": {"electrons_per_atom": 8.8, "centre_eV": -2.49, "lower_mark_eV": -3.7, "upper_mark_eV": -1.3}, "Rh 4d": {"electrons_per_atom": 8.3, "centre_eV": -3.55, "lower_mark_eV": -4.7, "upper_mark_eV": -1.8}}, "states_at_the_fermi_level_per_eV_per_atom": 0.96, "mean_states_per_eV_per_atom_in_ranges_from_the_fermi_level": {"−1.5 to 0 eV": 0.76, "−0.3 to 0 eV": 0.89, "0 to 0.3 eV": 1.06, "0 to 1.5 eV": 1.19}, "shares_at_the_fermi_level_percent": {"Ti 3d": 63, "Ni 3d": 24, "Rh 4d": 2, "the rest": 10}, "states_at_the_fermi_level_per_eV_per_atom_of_its_element": {"Ti 3d": 1.21, "Ni 3d": 0.56, "Rh 4d": 0.27}}, "structure": {"cell": {"a": 13.391, "b": 5.649, "c": 4.518, "beta": 107.99}, "sites": [["Ti", "4g", 0, 0.2465, 0], ["Ti", "8j", 0.1729, 0.2486, 0.712], ["Ni", "2c", 0, 0, 0.5], ["Ni", "4i", 0.1608, 0, 0.2432], ["Ni", "4i", 0.3353, 0, 0.7585], ["Rh", "2d", 0, 0.5, 0.5]], "relaxed_in": "r²SCAN", "starting_structure": "a calculated one from the Alexandria database"}, "ground_state": {"method": "r²SCAN", "program": "our DFT code", "energy_above_hull_meV_per_atom": 46, "magnetic_order": "ferromagnetic", "kind_of_order_is_decided_in_this_method": false}, "notes_on_the_results": {"notes": ["Within 1.5 eV of the Fermi level the density of states, per eV and atom and averaged over about 0.1 eV, is highest (1.36) at +0.40 eV. Within 1.5 eV of the Fermi level it is lowest (0.60) at −1.35 eV.", "The remaining notes are on the crystal's structure and ground state.", "The magnetic order is undecided, since the lowest states are too close to rank with confidence. DFT often gives a metal weak moments that the real one lacks, so this one's may not be real."]}, "run_times": {"this_property": ["Our DFT code, r²SCAN single point with density of states (12 atoms, 392 k-points, 2,535-point k-mesh for the density of states, spin-polarised): 3.2 min on 16 vCPUs (AMD EPYC)."]}}